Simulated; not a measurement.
{"step": "CH2CH* → C2H2* + H*", "face": "θ-CuAl₂(101)", "about": "Part of a network of reactions for the thermal atomic layer deposition of CuAl2 on itself. The slab was cut from the crystal at rev-vdW-DF2's lattice (a = 6.044, c = 4.870 Å), and is 6.3 Å thick, with its lowest 42% of atoms held and Al and Cu outermost. In rev-vdW-DF2 its surface energy is 20% above that of the lowest face that was tried, (001), at chemical potentials midway between those of the film's equilibria with its two neighbouring solids. In rev-vdW-DF2's tests of this slab with Cl, CO and an adatom, a finer k-mesh than the energies' moved an energy of adsorption by up to 0.03 eV (2.5%), a wider cell (where the site was the same) by 0.01 eV (1.1%), and more held layers by 0.11 eV (10.4%), where the percentages are of those energies' mean size. By rev-vdW-DF2's static energies this ending would take up more Al even at the film's Al-poor limit, so a lone fragment here binds to a face that would probably be partly covered. The film is taken to be this form of the crystal, though it may grow in another, or be amorphous.", "method": "Plane-wave PAW DFT in our DFT code. rev-vdW-DF2 made the structures and vibrations, from starts that learned potentials proposed, and r²SCAN+rVV10, optB88-vdW and RPBE are single points on those structures. optB88-vdW is close kin to rev-vdW-DF2, so their agreement shows little, and RPBE has no dispersion, so it binds large fragments too weakly. A star marks what is adsorbed. Each fragment is alone in its cell on a clean face, where a film that grows is crowded and rough. Energies are electronic, with no zero-point energy unless they say so. The slab is Al48Cu24, with its lowest 30 atoms held, in a cell of 1.41 nm² by 22.5 Å, with a dipole correction. Its k-mesh is 2×2 shifted for structures and 3×3 shifted for energies, which are extrapolated from a Gaussian smearing of 0.2 eV. Each energy had a search for lower electronic states. rev-vdW-DF2's also tested for a magnet, and the other methods have spin only where it found one. Wavenumbers are with the slab held still, so by the reduced mass the stretch of a bond to one of its atoms is too low, by up to about half where that atom is much the lighter. Reactants and products are each at their lowest found, and apart, from runs that aren't among those timed here. Atoms count as bonded within 1.22 times the sum of their covalent radii plus 0.1 Å, and hollows of different stacking aren't told apart.", "search": "The learned potential PET-MAD began 18 scans and 40 guesses with the bonds half made, and refined the lowest, which it also tried at 24 other places. Another learned potential climbed from 32 copies of the lowest tops. DFT tried 2 of the lowest paths, and a lower one may exist. Moves between sites and conformers are taken to be faster than the step. One calculator jumped between all these structures, which is the likely cause of any warning on its trajectory's energy.", "known_errors": ["Against 15 barriers of small molecules on Ru, Rh, Ir and NiAl, derived from measurements (three are those of functionals that match molecular beams, one of them RPBE), the mean absolute error was 0.41 eV (46% of the mean size) in rev-vdW-DF2, 0.50 (55%) in r²SCAN+rVV10, 0.35 (39%) in optB88-vdW and 0.16 (18%) in RPBE. On average rev-vdW-DF2 put the 7 from the gas 0.56 eV (77%) too low, the 5 splittings on the surface 0.29 eV (31%) too low and the 3 recombinations 0.28 eV (22%) too high. In rev-vdW-DF2, 29 differences between them of over 0.2 eV (0.87 on average) were 58% off, and 86% had the right sign. So rev-vdW-DF2 missed our pass mark (0.2 eV and 25%, with differences under 50% off and 85% right in sign). RPBE met it. Trends between faces are barely tested. No measured case had a halogen, a precursor or a large ligand, or was on Mo or a silicide.", "A random 162 steps were searched again on PET-MAD alone, about three times as hard and from another seed. In rev-vdW-DF2 its top was over 0.1 eV lower (about 14% of a typical barrier) in 24, and that much higher in 11. Only 10 of the lower ones were converged saddles that lead to the products, and those were at most 0.5 eV lower.", "As a test of the program alone, VASP made r²SCAN+rVV10 single points on the same structures for 1099 steps of smaller fragments without spin. Its barriers differed from our DFT code's by a mean 0.004 eV (0.6% of their mean size), and by at most 0.03."], "outcome": "The top is a saddle that was converged on DFT's forces, with a negative curvature along its mode. DFT relaxations from its two sides gave the structures before and after it. Those could stop at 0.05 eV/Å, so either may be a shelf and no true minimum.", "top_above_the_reactants_eV": {"rev-vdW-DF2": 1.17, "r²SCAN+rVV10": 1.2, "optB88-vdW": 1.21, "RPBE": 1.26, "range": "0.09 eV, 7% of their mean size (0.04 eV without RPBE)"}, "reaction_energy_eV": {"rev-vdW-DF2": 0.19, "r²SCAN+rVV10": 0.14, "optB88-vdW": 0.17, "RPBE": 0.27, "range": "0.13 eV, 68% of their mean size (0.05 eV without RPBE)", "signs": "agree"}, "rates": {"about": "By transition-state theory, at kT/h over the highest in free energy of the top and the two sides, with no tunnelling, diffusion or count of equivalent paths. Where two fragments meet, a constant is per site, and is to be multiplied by both coverages. The adsorbate's atoms vibrate harmonically on a rigid slab, with imaginary modes and those under 50 cm⁻¹ raised to that, which understates the entropy of what is loosely bound.", "°C": [200, 300, 400], "forward": {"rev-vdW-DF2_zero_point_change_to_the_top_eV": -0.19, "rev-vdW-DF2_prefactor_over_the_top_at_300_°C_per_s": "2.9e+12", "log10_rate_constant_per_s": {"rev-vdW-DF2": [2.0, 3.9, 5.2], "r²SCAN+rVV10": [1.6, 3.5, 4.9], "optB88-vdW": [1.5, 3.5, 4.9], "RPBE": [1.0, 3.0, 4.5], "range": [1.0, 0.9, 0.7], "range_without_RPBE": [0.5, 0.4, 0.3]}}, "backward": {"rev-vdW-DF2_zero_point_change_to_the_top_eV": -0.05, "rev-vdW-DF2_prefactor_over_the_top_at_300_°C_per_s": "8.9e+12", "log10_rate_constant_per_s": {"rev-vdW-DF2": [3.1, 4.9, 6.1], "r²SCAN+rVV10": [2.1, 4.0, 5.4], "optB88-vdW": [2.4, 4.3, 5.6], "RPBE": [2.9, 4.7, 6.0], "range": [1.0, 0.9, 0.7], "range_without_RPBE": [1.0, 0.9, 0.7]}}}, "in_rev-vdW-DF2": {"apart": {"CH2CH*": "C to 1 Al and 1 Cu; C to 1 Cu", "C2H2*": "C to 1 Al and 1 Cu (×2)", "H*": "H to 1 Al and 1 Cu"}, "along_the_path": {"before": {"eV_against_the_top_on_the_structures_mesh": -1.11, "parting_C3–H4_Å": 1.09, "bonded": "C to 1 Al and 1 Cu; C to 1 Cu"}, "top": {"eV_against_the_top_on_the_structures_mesh": 0.0, "parting_C3–H4_Å": 1.59, "bonded": "C to 1 Al and 1 Cu (×2); H to 1 Al and 1 Cu"}, "after": {"eV_against_the_top_on_the_structures_mesh": -0.94, "parting_C3–H4_Å": 3.92, "bonded": "C to 1 Al and 1 Cu (×2); H to 1 Al and 1 Cu"}}, "at_the_top": {"bonds_to_the_slab_Å": {"C1–Al(s)": [1.97], "C1–Cu(s)": [2.18], "C3–Al(s)": [2.07], "C3–Cu(s)": [2.2], "H4–Al(s)": [1.83], "H4–Cu(s)": [1.84]}, "own_bonds_Å": {"C1–H2": 1.1, "C1–C3": 1.4, "C3–H5": 1.1}, "bader_charge_e": -1.51, "bader_charges_e": {"C1": -0.78, "H2": 0.03, "C3": -0.62, "H4": -0.18, "H5": 0.03}, "work_function_eV": {"clean": 4.6, "with_it": 4.47}, "d_band_centre_of_the_bonded_atoms_when_clean_eV": -3.3, "largest_move_of_a_slab_atom_Å": 0.21, "wavenumbers_cm-1": "1120i 209 279 313 410 517 679 751 941 1027 1138 1216 1288 2952 2996", "structure_Å": "C1 0.00 0.00 1.34; H2 -0.41 -0.23 2.33; C3 1.38 -0.13 1.14; H4 2.14 1.18 0.69; H5 2.01 -0.47 1.97; Cu(s) 0.31 -1.55 -0.16; Al(s) -1.10 0.80 -0.08; Al(s) 2.30 0.03 -0.71; Cu(s) 3.24 2.34 -0.24"}}, "run_times": ["a search for a fragment's poses with the learned potential PET-MAD (77 atoms): 293 s on 16 vCPUs (Intel Xeon).", "a search for a step's saddles with the learned potential PET-MAD (77 atoms): 1,051 s on 16 vCPUs (Intel Xeon).", "rev-vdW-DF2 search for a saddle and its ends in our DFT code, with the learned potential PET-MAD choosing the steps (77 atoms): 598 s on 16 vCPUs (AMD EPYC).", "rev-vdW-DF2 relaxation of a slab in our DFT code (72 atoms): 53 s on 16 vCPUs (Intel Xeon).", "rev-vdW-DF2 single point on a slab in our DFT code, with a search for lower electronic states, 3 runs (72 to 77 atoms): 18 to 511 s each on 16 vCPUs (AMD EPYC, Intel Xeon).", "r²SCAN+rVV10 single point on a slab in our DFT code, with a search for lower electronic states, 2 runs (72 to 77 atoms): 152 to 203 s each on 16 vCPUs (Intel Xeon).", "optB88-vdW single point on a slab in our DFT code, with a search for lower electronic states, 2 runs (72 to 77 atoms): 28 to 88 s each on 16 vCPUs (AMD EPYC, Intel Xeon).", "RPBE single point on a slab in our DFT code, with a search for lower electronic states, 2 runs (72 to 77 atoms): 21 to 41 s each on 16 vCPUs (AMD EPYC).", "searches for saddles and their ends with a learned potential, and not DFT (77 atoms): 6 s on one shared H100.", "rev-vdW-DF2 force constants of an adsorbate by finite differences in our DFT code (77 atoms): 677 s on 16 vCPUs (Intel Xeon)."]}